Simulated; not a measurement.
{"formula": "LaCrIrO6", "space_group": "P-31c", "property": "effective masses", "method": {"name": "r²SCAN+U without spin–orbit coupling or phonons, as the bare bands' conductivity masses, averaged over each edge's carriers at 300 K", "program": "The DFT code and BoltzTraP2 26.3.1", "known_error": "We have no test on magnets or on bands as narrow as its electrons', whose masses depend strongly on the functional and the U, and whose real carriers often hop as small polarons."}, "notes": ["A carrier's mass is the harmonic mean over directions.", "The distance to the next band is the least at one k-point, among the states within 0.1 eV of the edge.", "Spin–orbit coupling on its heavy atoms can change the masses markedly.", "The moments are held in their order, which a real crystal may have lost at 300 K. Another order, even of nearly the same energy, can halve or double a heavy mass.", "Values are capped at 50 mₑ. A heavier mass is only rough, and the interpolation's noise can make it far too light.", "These masses can depend strongly on the U, and with the same U two codes differed by a quarter in one of our tests. Real carriers in such a crystal may hop as small polarons, which are left out.", "Coordinates of k are in the reciprocal axes of the conventional cell.", "The remaining notes are on the crystal's structure and ground state.", "The magnetic orders were compared without spin–orbit coupling, which is strong on Ir, and can change which is lowest.", "r²SCAN+U can choose the wrong magnetic order, or give one to a crystal that really has none."], "caution": "Some of these results are doubtful; see the notes after them.", "structure": {"cell": {"a": 5.145, "c": 10.314}, "sites": [["La", "2b", 0, 0, 0], ["Cr", "2c", "1/3", "2/3", 0.25], ["Ir", "2d", "2/3", "1/3", 0.25], ["O", "12i", 0.0024, 0.3732, 0.6466]], "relaxed_in": "r²SCAN+U (U = 1 eV on Cr)", "starting_structure": "a calculated one from the Open Quantum Materials Database"}, "values": {"electron_mass_mₑ": 5.4, "electron_masses_by_direction_mₑ": {"in the ab plane": 3.6, "along c": "over 50"}, "electron_density_of_states_mass_mₑ": 5.1, "effective_density_of_conduction_states_at_300_K_per_cm3": 2.9e+20, "conduction_bottom_at": "Γ", "distance_to_the_next_conduction_band_of_its_spin_eV": 0.24, "hole_mass_mₑ": 2.0, "hole_masses_by_direction_mₑ": {"in the ab plane": 1.5, "along c": 5.6}, "hole_density_of_states_mass_mₑ": 3.0, "effective_density_of_valence_states_at_300_K_per_cm3": 1.3e+20, "valence_top_at": "near k = (0.67, −0.33, 0.02)", "distance_to_the_next_valence_band_of_its_spin_eV": 0.15}, "ground_state": {"method": "r²SCAN+U", "program": "dft", "energy_above_hull_meV_per_atom": 58, "magnetic_order": "antiferromagnetic"}, "notes_on_the_results": {"notes": ["Electrons, whose edge lies at Γ: 3.59 mₑ in the ab plane and 310 along c, with a harmonic mean of 5.35. Their density-of-states mass, with all bands and valleys, is 5.08 mₑ. At the edge's own wavevector, the next band of its spin lies 0.28 eV higher. Among the states within 0.1 eV of the edge, that vertical distance falls to about 0.24 eV.", "The gap of these bands, 0.47 eV, is well under HSE06's, 1.28, but HSE06 can overstate the gaps of such compounds, so either may be the nearer.", "The real crystal may be a metal, without these band edges.", "The remaining notes are on the crystal's structure and ground state.", "The crystal has moments on Ir, which has no U, and in our tests on such compounds the gap in r²SCAN+U was typically a third of HSE06's."]}, "run_times": {"this_property": ["r²SCAN+U single point with band energies, 6 runs (18 atoms, 196 k-points, spin-polarised): from 20 s (bands at 1 k-point) to 2.0 min (bands at 320 k-points) on 16 vCPUs, summing to 6.5 min.", "BoltzTraP2, band interpolation and Boltzmann transport (18 atoms, 12 bands, 155 irreducible k-points): 7 s on 4 vCPUs (Intel Xeon).", "Together these used 1.7 vCPU-hours."]}}